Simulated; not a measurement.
{"formula": "La3Ir2", "space_group": "R-3c", "property": "orbital make-up of the electronic states", "method": {"name": "r²SCAN, with Löwdin's projections of the states", "program": "our DFT code", "known_error": "In our tests on 61 crystals, our DFT code and VASP agreed within 0.05 eV on a centre and 1 point on a share nine times in ten, but another choice of orbitals often changes a share by 10 to 60% of itself, and typically moves a centre by 0.1 eV, or by 0.3 for an early metal's d and 0.7 for a metal's p."}, "notes": ["Our DFT code projects the states on free atoms' orbitals, made orthogonal by Löwdin's method, and our own script averages over energy, so counts and shares are approximate.", "A shell's centre is the mean energy of the middle 80% of its filled states, over all its element's atoms, and its marks are the means around their 10% and 90% points. Its count includes its share of the bonds, so a formally empty shell has one too.", "Energies are from the Fermi level, and states are counted down to −12 eV, or −17 for La 5d. A shell may have gaps between its marks, so its centre is a mean and needn't be a level. Weight in a distant band can pull a mark far out, and the centre too.", "Densities of states are of both spins, and are converged to about 5%, except beside narrow peaks and in dips. Those at the Fermi level are averaged over about 0.1 eV, so beside a steep edge they take in its tail.", "The rest of the states lies in shells that aren't named, such as most elements' outer s, or in no orbital, as between the atoms. Most metals' empty p shells aren't projected on, so their neighbours' counts and shares take in part of that weight.", "The d shell of La is wide enough to take in part of the neighbours' states, so its weight in the filled states and at the Fermi level can be too high.", "The f shell of La is empty in the free atom, so its count is mixed in from other states, and its weight in the filled states and at the Fermi level depends much on the projection.", "These states are calculated without spin–orbit coupling, which would split Ir 5d."], "values": {"filled_shells": {"La 5d": {"electrons_per_atom": 2.1, "centre_eV": -2.36, "lower_mark_eV": -3.7, "upper_mark_eV": -0.4}, "La 4f": {"electrons_per_atom": 0.2, "centre_eV": -2.15, "lower_mark_eV": -3.2, "upper_mark_eV": -0.5}, "Ir 5d": {"electrons_per_atom": 8.0, "centre_eV": -2.51, "lower_mark_eV": -3.4, "upper_mark_eV": -1.8}}, "states_at_the_fermi_level_per_eV_per_atom": 0.43, "mean_states_per_eV_per_atom_in_ranges_from_the_fermi_level": {"−1.5 to 0 eV": 0.4, "−0.3 to 0 eV": 0.5, "0 to 0.3 eV": 0.51, "0 to 1.5 eV": 1.1}, "shares_at_the_fermi_level_percent": {"La 5d": 56, "Ir 5d": 11, "La 4f": 6, "the rest": 27}, "states_at_the_fermi_level_per_eV_per_atom_of_its_element": {"La 5d": 0.4, "La 4f": 0.044, "Ir 5d": 0.12}}, "structure": {"cell": {"a": 7.246, "c": 19.797}, "sites": [["La", "18e", 0.3298, 0, 0.25], ["Ir", "12c", 0, 0, 0.166]], "relaxed_in": "r²SCAN", "starting_structure": "a calculated one from the Alexandria database"}, "ground_state": {"method": "r²SCAN", "program": "our DFT code", "energy_above_hull_meV_per_atom": 16, "magnetic_order": "none"}, "notes_on_the_results": {"notes": ["Within 1.5 eV of the Fermi level the density of states, per eV and atom and averaged over about 0.1 eV, is highest (2.06) at +1.30 eV. Within 1.5 eV of the Fermi level it is lowest (0.027) at −1.45 eV.", "The remaining notes are on the crystal's structure and ground state.", "Another structure of this formula, one from the Materials Project in space group R-3, lies 5 meV per atom below the crystal."]}, "run_times": {"this_property": ["Our DFT code, r²SCAN single point with density of states (10 atoms, 6×6×6 k-mesh, 11×11×11 k-mesh for the density of states): 28 s on 16 vCPUs (AMD EPYC)."]}}